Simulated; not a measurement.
{"series": "Light atoms in amorphous TaC", "what_changes": "the guest", "about": "These values are gathered from the members' own records, and the series may have further members that aren't given here. A pair of members is compared in the methods that have both. The methods disagree on it if two put it in opposite orders, each by more than any stated margin, and it's otherwise too close to tell if one is within that margin. Signs are counted likewise. A percentage is null where the mean size is within the margin. Agreement between methods doesn't show that they're right.", "quantities": [{"quantity": "the solution energy at a cell's lowest site, from the element's gas (or diamond, or α-boron), in eV", "methods_and_checks": ["Plane-wave PAW DFT in VASP 6.6.1, as means over periodic cells of 100 to 120 atoms that learned potentials quenched. The learned potential PET-MAD-S 1.6 mapped the guest's sites and hops. r²SCAN chose among them, and relaxed the lowest site and the highest saddle. PBEsol and RPBE are single points on those structures, scaled to their own volumes of the host, and may themselves prefer others. No value includes vibrations, and the search can miss a lower site or chain. Between the cells of one glass, the activation energy of diffusion has a standard deviation of about 15%. The solution energy's is 0.06 eV for H in alloys and 0.2 eV in nitrides and carbides (of a typical 0.4 eV), 0.2 to 0.3 eV for N, O and F (about 10%), 0.3 to 0.4 eV for B, C and Cl (35 to 50%), and 0.2, 0.45 and 0.7 eV for He, S and Ar (about 20%). Br's is 0.7 eV, as large as its typical value. A smaller difference between two hosts may be chance. This sort of case hasn't been checked against measurements. For H in metallic glasses, the same calculation mostly gave barriers that were too high, by 30 to 80%, and too low a D."], "members": [{"member": "H", "note": "Its record lists doubts.", "r²SCAN": -0.43, "PBEsol": -0.52, "RPBE": -0.23}, {"member": "C", "note": "The chain is one on which the added C atom itself travels. Trading places with the host's own C wasn't searched, and may be easier. Its record lists doubts.", "r²SCAN": -0.41, "PBEsol": -0.36, "RPBE": -0.3}, {"member": "N", "note": "Its record lists doubts.", "r²SCAN": -1.94, "PBEsol": -2.07, "RPBE": -1.32}, {"member": "O", "note": "Its record lists doubts.", "r²SCAN": -4.03, "PBEsol": -3.9, "RPBE": -3.33}, {"member": "F", "note": "The mean activation energies are over only 2 of the 3 cells. Its record lists doubts.", "r²SCAN": -4.12, "PBEsol": -3.89, "RPBE": -3.39}, {"member": "Cl", "note": "The mean activation energies are over only 1 of the 3 cells. Its record lists doubts.", "r²SCAN": -0.61, "PBEsol": -0.79, "RPBE": -0.11}], "agreement": {"margin": 0.05, "all methods": {"on_each_member's_sign": {"agree": 6, "disagree": 0}, "on_each_pair's_order": {"agree": 11, "disagree": 3, "too_close_to_tell": 1}}, "PBEsol against r²SCAN": {"on_each_member's_sign": {"agree": 6, "disagree": 0}, "on_each_pair's_order": {"agree": 13, "disagree": 0, "too_close_to_tell": 2}, "mean_difference": 0.00167, "mean_absolute_difference_as_percent_of_the_mean_size": 7.0, "mean_absolute_difference_in_changes_between_members_as_percent_of_their_mean_size": 9.7}, "RPBE against r²SCAN": {"on_each_member's_sign": {"agree": 6, "disagree": 0}, "on_each_pair's_order": {"agree": 12, "disagree": 2, "too_close_to_tell": 1}, "mean_difference": 0.477, "mean_absolute_difference_as_percent_of_the_mean_size": 24.8, "mean_absolute_difference_in_changes_between_members_as_percent_of_their_mean_size": 15.4}}}, {"quantity": "the activation energy of permeation: the highest saddle on the lowest endless chain, from the element's gas (or diamond, or α-boron), in eV", "methods_and_checks": ["Plane-wave PAW DFT in VASP 6.6.1, as means over periodic cells of 100 to 120 atoms that learned potentials quenched. The learned potential PET-MAD-S 1.6 mapped the guest's sites and hops. r²SCAN chose among them, and relaxed the lowest site and the highest saddle. PBEsol and RPBE are single points on those structures, scaled to their own volumes of the host, and may themselves prefer others. No value includes vibrations, and the search can miss a lower site or chain. Between the cells of one glass, the activation energy of diffusion has a standard deviation of about 15%. The solution energy's is 0.06 eV for H in alloys and 0.2 eV in nitrides and carbides (of a typical 0.4 eV), 0.2 to 0.3 eV for N, O and F (about 10%), 0.3 to 0.4 eV for B, C and Cl (35 to 50%), and 0.2, 0.45 and 0.7 eV for He, S and Ar (about 20%). Br's is 0.7 eV, as large as its typical value. A smaller difference between two hosts may be chance. This sort of case hasn't been checked against measurements. For H in metallic glasses, the same calculation mostly gave barriers that were too high, by 30 to 80%, and too low a D."], "members": [{"member": "H", "note": "Its record lists doubts.", "r²SCAN": 1.16, "PBEsol": 0.9, "RPBE": 1.21}, {"member": "C", "note": "The chain is one on which the added C atom itself travels. Trading places with the host's own C wasn't searched, and may be easier. Its record lists doubts.", "r²SCAN": 2.82, "PBEsol": 2.75, "RPBE": 2.66}, {"member": "N", "note": "Its record lists doubts.", "r²SCAN": 1.88, "PBEsol": 1.75, "RPBE": 2.17}, {"member": "O", "note": "Its record lists doubts.", "r²SCAN": -0.51, "PBEsol": -0.37, "RPBE": -0.03}, {"member": "F", "note": "The mean activation energies are over only 2 of the 3 cells. Its record lists doubts.", "r²SCAN": -0.57, "PBEsol": -0.38, "RPBE": -0.04}, {"member": "Cl", "note": "The mean activation energies are over only 1 of the 3 cells. Its record lists doubts.", "PBEsol": 4.24, "RPBE": 4.42}]}, {"quantity": "the activation energy of diffusion: the highest saddle on the lowest endless chain, over the lowest site, in eV", "methods_and_checks": ["Plane-wave PAW DFT in VASP 6.6.1, as means over periodic cells of 100 to 120 atoms that learned potentials quenched. The learned potential PET-MAD-S 1.6 mapped the guest's sites and hops. r²SCAN chose among them, and relaxed the lowest site and the highest saddle. PBEsol and RPBE are single points on those structures, scaled to their own volumes of the host, and may themselves prefer others. No value includes vibrations, and the search can miss a lower site or chain. Between the cells of one glass, the activation energy of diffusion has a standard deviation of about 15%. The solution energy's is 0.06 eV for H in alloys and 0.2 eV in nitrides and carbides (of a typical 0.4 eV), 0.2 to 0.3 eV for N, O and F (about 10%), 0.3 to 0.4 eV for B, C and Cl (35 to 50%), and 0.2, 0.45 and 0.7 eV for He, S and Ar (about 20%). Br's is 0.7 eV, as large as its typical value. A smaller difference between two hosts may be chance. This sort of case hasn't been checked against measurements. For H in metallic glasses, the same calculation mostly gave barriers that were too high, by 30 to 80%, and too low a D."], "members": [{"member": "H", "note": "Its record lists doubts.", "r²SCAN": 1.59, "PBEsol": 1.42, "RPBE": 1.44}, {"member": "C", "note": "The chain is one on which the added C atom itself travels. Trading places with the host's own C wasn't searched, and may be easier. Its record lists doubts.", "r²SCAN": 3.24, "PBEsol": 3.11, "RPBE": 2.96}, {"member": "N", "note": "Its record lists doubts.", "r²SCAN": 3.82, "PBEsol": 3.83, "RPBE": 3.49}, {"member": "O", "note": "Its record lists doubts.", "r²SCAN": 3.53, "PBEsol": 3.53, "RPBE": 3.3}, {"member": "F", "note": "The mean activation energies are over only 2 of the 3 cells. Its record lists doubts.", "r²SCAN": 3.3, "PBEsol": 3.38, "RPBE": 3.13}, {"member": "Cl", "note": "The mean activation energies are over only 1 of the 3 cells. Its record lists doubts.", "r²SCAN": 3.91, "PBEsol": 4.11, "RPBE": 3.74}], "agreement": {"margin": 0.05, "all methods": {"on_each_member's_sign": {"agree": 6, "disagree": 0}, "on_each_pair's_order": {"agree": 15, "disagree": 0}}, "PBEsol against r²SCAN": {"on_each_member's_sign": {"agree": 6, "disagree": 0}, "on_each_pair's_order": {"agree": 15, "disagree": 0}, "mean_difference": -0.00167, "mean_absolute_difference_as_percent_of_the_mean_size": 3.0, "mean_absolute_difference_in_changes_between_members_as_percent_of_their_mean_size": 18.3}, "RPBE against r²SCAN": {"on_each_member's_sign": {"agree": 6, "disagree": 0}, "on_each_pair's_order": {"agree": 15, "disagree": 0}, "mean_difference": -0.222, "mean_absolute_difference_as_percent_of_the_mean_size": 6.9, "mean_absolute_difference_in_changes_between_members_as_percent_of_their_mean_size": 9.5}}}]}